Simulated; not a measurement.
{"formula": "Pd3Pt2Sb", "space_group": "Cmmm", "property": "optical response and colour of a metal", "method": {"name": "r²SCAN", "program": "dft", "known_error": "In our tests on 21 metals, its reflectance near 633 nm missed the measured one by 4 percentage points in the median, but by 19 to 28 in copper, TiN and AuAl₂, and in an earlier test by 38 in VN."}, "notes": ["The spectrum is that of independent particles, without local fields or spin–orbit coupling. The free electrons' damping isn't calculated, but taken as 0.1 eV. The transitions between bands are smeared by 0.1 eV, and their lifetimes, which would smooth peaks and dips, are left out.", "A reflectance is a flat surface's at normal incidence, and the colour is that of its mirror reflection in daylight. They and ε are means over polarisations. The film is free-standing and has that mean ε, and the sunlight is AM1.5G. The sphere is far smaller than the wavelength, and a value for a range is a mean over photon energy.", "The lowest plasmon is taken as the first energy at which ε₁ rises through zero with an ε₂ under 2, or under 5 if that zero is sharp. The strongest peak of energy loss can lie far higher. Over 8 eV ε₁ often grazes zero, so the plasmon can be many eV wide, and another zero could have counted. Its energy hasn't been tested against measurement."], "values": {"unscreened_plasma_energy_of_free_electrons_eV": 4.65, "least_unscreened_plasma_energy_over_polarisations_eV": 4.33, "polarisation_of_plasmon_and_onset": "along c", "lowest_plasmon_eV": 22.11, "interband_onset_eV": null, "reflectance_percent": {"450 nm": 57, "550 nm": 61, "633 nm": 64, "650 nm": 64}, "permittivity_at_633_nm": {"ε1": -8.5, "ε2": 23}, "interband_ε2": {"0.5 eV": 80, "0.75 eV": 46, "1 eV": 47, "1.25 eV": 43, "1.5 eV": 36, "2 eV": 22, "3 eV": 13, "5 eV": 6.8}, "plasmonic_quality_−ε1/ε2_at_633_nm": 0.37, "colour_CIELAB": {"L*": 82, "a*": 0, "b*": 4, "C*": 4}, "sunlight_absorbed_by_an_opaque_piece_percent": 35, "daylight_through_a_10_nm_film_percent": 21, "width_of_hyperbolic_range_eV": 0.0, "absorption_of_a_small_sphere_in_water_um2_per_um3": {"400 to 700 nm": 15, "700 to 1350 nm": 3.8}, "mean_interband_ε2_from_800_to_2500_nm": 47}, "structure": {"cell": {"a": 4.101, "b": 11.552, "c": 4.007}, "sites": [["Pd", "2a", 0, 0, 0], ["Pd", "4j", 0, 0.1659, 0.5], ["Pt", "4i", 0, 0.3335, 0], ["Sb", "2c", 0.5, 0, 0.5]], "relaxed_in": "r²SCAN", "starting_structure": "a calculated one from the Alexandria database"}, "ground_state": {"method": "r²SCAN", "program": "dft", "energy_above_hull_meV_per_atom": 28, "magnetic_order": "none"}, "notes_on_the_results": {"notes": ["The free electrons' plasma energy is 4.65 eV (4.3 along a, 4.6 along b and 5.0 along c). The plasmon is given for light polarised along c, where the crystal conducts best. That polarisation's ε₁ first rises through zero at 5.42 eV, but with an ε₂ of 6.1 that is too damped to count as a plasmon. The lowest zero that is sharp, or has little loss, is the plasmon at 22.11 eV.", "For light polarised along c, the ε₂ of the transitions between bands is already over 1 at 0.3 eV, the lowest energy that is looked at, so no onset is given. A clear window, in which it stays under 1 just above the plasmon, is looked for only where the plasmon lies under 5 eV.", "At 633 nm, depending on the polarisation, it reflects 64% along a, 67% along b and 59% along c, a contrast of 9 points by the unrounded values.", "The absorption of a small sphere of it in water has no strong, clear peak between 0.5 and 5 eV, but rises to 69 μm² per μm³ by 5 eV. The sphere's plasmon needs ε₁ near −3.5 and a small ε₂.", "From 5.42 eV to 8 eV, the highest that is looked at, ε₁ is negative for one polarisation and positive for another, and that is the widest of several such stretches. But to count as hyperbolic it has to be larger in size than ε₂ in both, and no such range is 0.05 eV wide. Within that stretch it comes nearest at 5.92 eV, where ε is 0.03 + 6.3i along a, −0.72 + 6.7i along b and 0.71 + 6.4i along c."]}, "run_times": {"this_property": ["r²SCAN single point with independent-particle optics (6 atoms, 648 k-points, 324-point k-mesh for the optics, 109 bands, k·p interpolation between the k-points): 87 s on 4 vCPUs (AMD EPYC)."]}}